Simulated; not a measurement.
{"formula": "Mg2AgSn", "space_group": "P4/mmm", "property": "optical response and colour of a metal", "method": {"name": "r²SCAN", "program": "dft", "known_error": "In our tests on 21 metals, its reflectance near 633 nm missed the measured one by 4 percentage points in the median, but by 19 to 28 in copper, TiN and AuAl₂, and in an earlier test by 38 in VN."}, "notes": ["The spectrum is that of independent particles, without local fields or spin–orbit coupling. The free electrons' damping isn't calculated, but taken as 0.1 eV. The transitions between bands are smeared by 0.1 eV, and their lifetimes, which would smooth peaks and dips, are left out.", "A reflectance is a flat surface's at normal incidence, and the colour is that of its mirror reflection in daylight. They and ε are means over polarisations. The film is free-standing and has that mean ε, and the sunlight is AM1.5G. The sphere is far smaller than the wavelength, and a value for a range is a mean over photon energy. The dip is the lowest clear local minimum from 390 to 750 nm, and its place is only rough.", "r²SCAN puts the filled d bands of Ag too high, so any transitions from them begin too low, in a true metal by some tenths of an eV.", "The lowest plasmon is taken as the first energy at which ε₁ rises through zero with an ε₂ under 2, or under 5 if that zero is sharp. The strongest peak of energy loss can lie far higher. Over 8 eV ε₁ often grazes zero, so the plasmon can be many eV wide, and another zero could have counted. Its energy hasn't been tested against measurement."], "caution": "The crystal's structure or ground state is in some doubt; see the notes after the results.", "values": {"unscreened_plasma_energy_of_free_electrons_eV": 8.56, "least_unscreened_plasma_energy_over_polarisations_eV": 8.27, "polarisation_of_plasmon_and_onset": "none, as they are those of the mean ε", "lowest_plasmon_eV": 11.65, "interband_onset_eV": null, "reflectance_percent": {"450 nm": 73, "550 nm": 84, "633 nm": 77, "650 nm": 78}, "permittivity_at_633_nm": {"ε1": -20, "ε2": 17}, "dip_in_reflectance": {"wavelength_nm": 630, "reflectance_percent": 77}, "interband_ε2": {"0.5 eV": 121, "0.75 eV": 47, "1 eV": 27, "1.25 eV": 14, "1.5 eV": 11, "2 eV": 17, "3 eV": 9.0, "5 eV": 2.3}, "plasmonic_quality_−ε1/ε2_at_633_nm": 1.2, "colour_CIELAB": {"L*": 92, "a*": -5, "b*": 7, "C*": 8}, "sunlight_absorbed_by_an_opaque_piece_percent": 15, "daylight_through_a_10_nm_film_percent": 24, "width_of_hyperbolic_range_eV": 0.0, "absorption_of_a_small_sphere_in_water_um2_per_um3": {"400 to 700 nm": 13, "700 to 1350 nm": 1.4}, "mean_interband_ε2_from_800_to_2500_nm": 36}, "structure": {"cell": {"a": 3.314, "c": 7.595}, "sites": [["Mg", "2g", 0, 0, 0.2158], ["Ag", "1c", 0.5, 0.5, 0], ["Sn", "1d", 0.5, 0.5, 0.5]], "relaxed_in": "r²SCAN", "starting_structure": "a calculated one from the Alexandria database"}, "ground_state": {"method": "r²SCAN", "program": "dft", "energy_above_hull_meV_per_atom": 91, "magnetic_order": "none"}, "notes_on_the_results": {"notes": ["The free electrons' plasma energy is 8.56 eV (8.7 across c and 8.3 along c). With the transitions between bands, the lowest plasmon lies at 11.65 eV, where the mean ε₁ rises through zero and ε₂, with the free electrons' part, is 0.64.", "Up to 8 eV, the mean ε₂ of the transitions between bands has local peaks of 17 at 2.0 eV and 9.0 at 2.9 eV. It is already over 1 at 0.3 eV, the lowest energy that is looked at, so no onset is given. A clear window, in which it stays under 1 just above the plasmon, is looked for only where the plasmon lies under 5 eV.", "At 633 nm, depending on the polarisation, it reflects 75% across c and 80% along c, a contrast of 5 points.", "Between 0.5 and 5 eV, a small sphere of it in water absorbs with its most prominent peak at 1.96 eV, where its cross-section for each volume is 6.5 μm² per μm³ and ε is −18 + 17i for the polarisation that absorbs most. By 5 eV that cross-section has risen further, to 176. The sphere's plasmon needs ε₁ near −3.5 and a small ε₂.", "The remaining notes are on the crystal's structure and ground state.", "Learned potentials relaxed some other structures of this formula and put them higher, and DFT didn't calculate them, so one may still be lower."]}, "run_times": {"this_property": ["r²SCAN single point with independent-particle optics (4 atoms, 648 k-points, 324-point k-mesh for the optics, 53 bands, k·p interpolation between the k-points): 33 s on 4 vCPUs (AMD EPYC)."]}}